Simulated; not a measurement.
{"formula": "Ba3ErRu2O9", "space_group": "P6_3/mmc", "property": "refractive index and optical absorption", "method": {"name": "r²SCAN by independent particles, moved to HSE06's gap, without excitons, local fields, phonons or spin–orbit coupling", "program": "our DFT code", "known_error": "We have no test on magnets or with 4f electrons held in the core, and in our tests on 54 other crystals with direct gaps over 1.2 eV, it missed the refractive index measured below the gap by 3% on average."}, "notes": ["The onsets share the error of HSE06's gap. In our one test on a magnet of a 4d or 5d metal HSE06's gap was about 2 eV wider than the measured one, and in 44 magnetic insulators of 3d metals it missed by 0.7 eV on average.", "The remaining notes are on the crystal's structure and ground state.", "Er is calculated as trivalent, with its 4f electrons held in the core, so their moment and levels are left out. Its PAW file is pslibrary's, regenerated with an added f projector that was set by agreement with VASP.", "r²SCAN can choose the wrong magnetic order, or give one to a crystal that really has none."], "caution": "Some of these results are doubtful; see the notes after them.", "structure": {"cell": {"a": 5.895, "c": 14.387}, "sites": [["Ba", "2b", 0, 0, 0.25], ["Ba", "4f", "1/3", "2/3", 0.0967], ["Er", "2a", 0, 0, 0], ["Ru", "4f", "1/3", "2/3", 0.6612], ["O", "6h", 0.5111, 0.0222, 0.25], ["O", "12k", 0.175, 0.35, 0.5877]], "relaxed_in": "r²SCAN", "starting_structure": "a measured one from the Crystallography Open Database"}, "values": {"refractive_index_at_long_wavelengths": 2.44, "electronic_permittivity": 5.96, "refractive_index_at_589_nm": 2.35, "refractive_index_at_589_nm_by_polarisation": {"across c": 2.05, "along c": 2.87}, "birefringence_at_long_wavelengths": 0.35, "birefringence_at_589_nm": 0.818, "abbe_number": null, "onset_of_direct_absorption_at_1_per_μm_eV": 1.69, "onset_above_band_gap_eV": 0.1, "onset_of_direct_absorption_at_10_per_μm_eV": 1.88, "direct_absorption_at_589_nm_per_μm": 3.3, "efficiency_of_an_ideal_solar_cell_0.5_μm_thick_by_direct_absorption_percent": 26.3}, "ground_state": {"method": "r²SCAN", "program": "our DFT code", "energy_above_hull_meV_per_atom": 0, "magnetic_order_without_4f_moments": "antiferromagnetic"}, "notes_on_the_results": {"notes": ["Every transition is moved up by 0.89 eV, which makes the least direct gap 1.69 eV, as in HSE06. The band gap in HSE06 is 1.59 eV, and without phonons nothing is absorbed between the two.", "The transition across r²SCAN's least direct gap, at L, is weak: its Kane energy 2|p|²/m is 0.03 eV, as a mean over polarisations (0.00 across c and 0.08 along c). No transition at that point up to 3.0 eV higher has a mean Kane energy of 1 eV.", "The polarisations' onsets lie close together: their spread, from where one reaches 1 per μm to where all do, is 0.06 eV.", "Up to 9 eV, the mean ε₂, smoothed, has 6 peaks, of which the lowest in energy and the most prominent are 3.1 at 1.9 eV, 5.8 at 2.5 eV, 3.0 at 3.9 eV and 6.2 at 6.3 eV.", "Light of 589 nm lies above the direct gap, so the index there is the real part of a complex one, which we haven't tested and which can change fast with the wavelength. The mean index doesn't rise from 656 nm to 486, where it is 3.16 and 1.23, so it has no Abbe number.", "Sunlight (AM1.5G) offers 25.9 mA/cm² above the band gap of 1.59 eV, of which a film 500 nm thick on a mirror, with no reflection at its front, absorbs 22.2 by direct transitions. With only the radiative loss of a perfect absorber with that gap, a film's efficiency would be 26.3%. That is as uncertain as the absorption near the edge.", "The shift exceeds the gap that it corrects, so the strength of the absorption near the edge is uncertain. Where that absorption is strong, the index is uncertain too, even at long wavelengths. In a magnet one shift for all transitions is crude, and those within an ion's own shell, which colour many such crystals, are missing. The 4f electrons of Er are held in the core, so every transition from or to them is missing, and the real crystal can absorb light below these onsets.", "The remaining notes are on the crystal's structure and ground state.", "Without a U, the gap in r²SCAN of a compound with moments on an open d shell can be several times too narrow.", "The ground state leaves out spin–orbit coupling, which is strong on Ru, and can change or remove the moments, and with them the order and any gap."]}, "run_times": {"this_property": ["Our DFT code, HSE06 single point with band energies (30 atoms, 32 k-points, bands at 2 k-points, spin-polarised): 7.8 min on 16 vCPUs (AMD EPYC).", "Our DFT code, r²SCAN single point with independent-particle optics, 2 runs (30 atoms, 147 k-points, spin-polarised): 79 s (1 k-point for the optics, 99 empty bands) and 31 min (152 empty bands) on 16 vCPUs (AMD EPYC).", "Together these used 11 vCPU-hours."]}}